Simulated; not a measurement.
{"formula": "Y5PtAu4", "space_group": "P4/mmm", "property": "relaxed structure and formation energy", "method": {"name": "r²SCAN", "program": "our DFT code", "known_error": "On alloys and other crystals with few anions or none in our tests, it missed measured formation enthalpies by 0.05 eV per atom and volumes by 1.5% on average. Its competing phases and elements may have used any of our builds. Put on one zero, their energies agreed within 0.13 meV per atom in nine of ten, but about one magnetic run in fifty ended in another state."}, "notes": ["A learned potential took the relaxation's first steps, and DFT finished it. No distortion of lower symmetry was looked for, except any that an order of spins or orbitals brings, so the crystal may be unstable against one.", "The values with spin–orbit coupling rest on a further run, with no atom moved. All the others leave it out. In our tests on six compounds, our DFT code and VASP differed by 0.01 eV per atom on average in the coupling's effect on the formation energy.", "The hull is built from a list of measured and predicted phases of these elements, in the same method. Most of those were relaxed by a learned potential and then loosely by DFT, which in a few left the potential's cell as it was.", "In our tests the cohesive energies of 22 transition metals missed by 0.4 eV per atom on average, and a compound carries its elements' errors in proportion.", "The states at the Fermi level are averaged over about 0.1 eV.", "A label such as Y1 counts that element's sites, in the structure's order.", "The formation energy is relative to hcp Y (ferromagnetic in r²SCAN, unlike the real metal; the moments lower that metal by about 40 meV per Y atom), fcc Pt and fcc Au.", "Our list of phases has no other structure of this formula, so none was compared."], "values": {"formation_energy_eV_per_atom": -0.987, "energy_above_hull_meV_per_atom": 52, "cohesive_energy_eV_per_atom": 4.98, "band_gap_eV": 0.0, "states_at_fermi_level_per_eV_per_atom": 0.54, "unenhanced_sommerfeld_coefficient_mJ_per_K2_per_mol_of_atoms": 1.27, "density_g_per_cm3": 10.46, "volume_Å3_per_atom": 22.65, "magnetic_order": "none", "formation_energy_with_spin_orbit_eV_per_atom": -1.004, "band_gap_with_spin_orbit_eV": 0.0, "states_at_fermi_level_with_spin_orbit_per_eV_per_atom": 0.5, "dimensions_of_bonding": 3, "is_polar": false, "nearest_neighbours_Å": {"Y–Pt": 3.03, "Y–Au": 3.09}, "neighbours": {"Y1": "8 Au at 3.09 Å and 6 Y (4 at 3.55 and 2 at 3.63 Å)", "Y2": "8 Au (4 at 3.09 and 4 at 3.10 Å) and 6 Y (4 at 3.55, 1 at 3.63 and 1 at 3.65 Å)", "Y3": "4 Pt at 3.03 Å, 4 Au at 3.12 Å and 6 Y (1 at 3.39, 4 at 3.55 and 1 at 3.65 Å)", "Pt": "8 Y at 3.03 Å, 2 Au at 3.55 Å and 4 Pt at 3.55 Å", "Au1": "8 Y (4 at 3.09 and 4 at 3.10 Å) and 6 Au (4 at 3.55 and 2 at 3.62 Å)", "Au2": "8 Y (4 at 3.09 and 4 at 3.12 Å), 1 Pt at 3.55 Å and 5 Au (4 at 3.55 and 1 at 3.62 Å)"}, "lowest_mixture_of_other_formulas": [{"formula": "YAu", "space_group": "Cmcm", "share_of_atoms": 0.6, "formation_energy_eV_per_atom": -0.957, "structure_is_from": "the Materials Project"}, {"formula": "Y2PtAu", "space_group": "P2_1/m", "share_of_atoms": 0.4, "formation_energy_eV_per_atom": -1.16, "structure_is_from": "Alexandria"}], "energy_above_that_mixture_meV_per_atom": 52}, "structure": {"cell": {"a": 3.552, "c": 17.957}, "sites": [["Y", "1a", 0, 0, 0], ["Y", "2g", 0, 0, 0.2023], ["Y", "2g", 0, 0, 0.4055], ["Pt", "1d", 0.5, 0.5, 0.5], ["Au", "2h", 0.5, 0.5, 0.1007], ["Au", "2h", 0.5, 0.5, 0.3024]], "relaxed_in": "r²SCAN", "before_relaxation": {"source": "a calculated one from the Alexandria database", "space_group": "P4/mmm", "cell": {"a": 3.571, "c": 18.102}, "sites": [["Y", "1a", 0, 0, 0], ["Y", "2g", 0, 0, 0.2028], ["Y", "2g", 0, 0, 0.4057], ["Pt", "1d", 0.5, 0.5, 0.5], ["Au", "2h", 0.5, 0.5, 0.1009], ["Au", "2h", 0.5, 0.5, 0.3021]]}}, "notes_on_the_results": {"notes": ["No lower state came from starting with parallel or opposed spins."]}, "run_times": {"relaxation_and_ground_state": ["The learned potential PET-MAD, first guess at the structure, which DFT may not use (10 atoms): 15 s on 4 vCPUs (AMD EPYC).", "Our DFT code, r²SCAN single point, 13 runs: from 13 s (10 atoms, 162 k-points, light settings) to 43 s (20 atoms, 72 k-points, spin-polarised, light settings) on 4 vCPUs (Intel Xeon), summing to 5.7 min.", "Our DFT code, r²SCAN single point (20 atoms, 81 k-points, spin-polarised, light settings): 10 s on 16 vCPUs (Intel Xeon).", "Our DFT code, r²SCAN relaxation, 2 runs (10 atoms): 12 s (256 k-points, 4 steps) and 20 s (392 k-points, 6 steps) on 16 vCPUs (Intel Xeon).", "Our DFT code, r²SCAN single point with band energies (10 atoms, 256 k-points, bands at 124 k-points): 19 s on 16 vCPUs (Intel Xeon).", "Our DFT code, r²SCAN single point with density of states (10 atoms, 98 k-points, 784-point k-mesh for the density of states): 44 s on 4 vCPUs (Intel Xeon).", "Our DFT code, r²SCAN+SOC single point with density of states (10 atoms, 98 k-points, 784-point k-mesh for the density of states): 53 s on 16 vCPUs (Intel Xeon).", "Together these used 57 vCPU-minutes."]}}